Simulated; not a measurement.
{"formula": "BaSr2Ag6", "space_group": "P6/mmm", "property": "electric field gradients and quadrupole couplings", "method": {"name": "r²SCAN", "program": "dft", "known_error": "In our tests on 74 crystals, 83 quadrupole couplings of various elements lay typically 10% from the measured ones, and within 25% four times in five, though small ones can be far off."}, "notes": ["The gradients are for atoms at rest. Vzz is the tensor's principal value of largest size. A coupling is the size of eQVzz/h, for the isotope's tabulated quadrupole moment Q (Stone, IAEA, INDC(NDS)-0833, 2021)."], "caution": "Some of these results are doubtful; see the notes after them.", "structure": {"cell": {"a": 8.303, "c": 4.17}, "sites": [["Ba", "1a", 0, 0, 0], ["Sr", "2c", "1/3", "2/3", 0], ["Ag", "6k", 0.3356, 0, 0.5]], "relaxed_in": "r²SCAN", "starting_structure": "a calculated one from the Alexandria database"}, "values": {"sites": {"Ba": {"Vzz_1e21_V_per_m2": 1.42, "asymmetry": 0.0, "Vzz_axis": "along c", "isotope": "137Ba", "quadrupole_coupling_size_MHz": 8.11, "highest_NQR_line_MHz": 4.06}, "Sr": {"Vzz_1e21_V_per_m2": -0.84, "asymmetry": 0.0, "isotope": "87Sr", "quadrupole_coupling_size_MHz": 6.17, "highest_NQR_line_MHz": 1.03}, "Ag": {"Vzz_1e21_V_per_m2": 8.32, "asymmetry": 0.34}}}, "ground_state": {"method": "r²SCAN", "program": "dft", "energy_above_hull_meV_per_atom": 16, "magnetic_order": "none"}, "notes_on_the_results": {"notes": ["At Ba, a coarser mesh of k-points changes the gradient by 16%.", "At Sr and Ag, a coarser mesh of k-points may change the gradient by up to a quarter, or by 0.04 × 10²¹ V/m² where it is small."]}, "run_times": {"this_property": ["r²SCAN single point with electric field gradients (9 atoms, 2,000 k-points): 14 s on 16 vCPUs (AMD EPYC).", "r²SCAN single point with electric field gradients (9 atoms, 960 k-points): 31 s on 4 vCPUs (AMD EPYC).", "Together these used 5.8 vCPU-minutes."]}}